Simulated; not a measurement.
{"material": "amorphous Dy₀.₉Ta₀.₁O₀.₉₇N₀.₄₂ on GaN", "family": "amorphous insulators on GaN and silicon carbide", "design": {"channel": "GaN", "host": "Dy", "guest": "Ta", "share": 0.1, "nitrogen": 0.3}, "what": "one cell of amorphous Dy₀.₉Ta₀.₁O₀.₉₇N₀.₄₂", "formula": "Dy37Ta4N17O40", "method": "Quenched from the melt with the learned potential PET-MAD, which also gave the vibrations, and relaxed with its cell in r²SCAN (our DFT code). The gap with vibrations is from one snapshot, so its difference from the gap at rest is noisy. A gap is at Γ. It passes over one filled level for every 20 anions, and up to as many empty ones that are spread over fewer than ten atoms. The optical permittivity is from r²SCAN in VASP.", "check_against_measurements": {"summary": "Barriers for holes were compared with 18 photoemission values from three groups, mostly of simple oxides on GaN. A change of insulator within one group's values was 0.63 eV off, against 1.03 eV for predicting no change, but among the metal oxides alone it was hardly better than predicting no change. Barriers for electrons failed the same check (1.6 eV off, no better than no change), and oxynitrides, the interface's own dipole and the other properties are unchecked.", "properties": {"barrier for holes": {"bar": "missed, with an error in a change of 0.63 eV, where 0.5 was allowed and predicting no change gives 1.03", "least_change_taken_as_resolved": "0.65 eV"}}, "failed": {"barrier for electrons": "an error in a change of 1.63 eV, against a bar of 0.50 and 1.60 for predicting no change"}}, "known_limit": "Against 12 measured cases on GaN and SiC, ten of this method's conduction edges were within about 0.8 eV, as often high as low. MgO's was about 3 eV too low, and that of an oxide of Al and Ti 1.5 eV too high. So a change in the barrier for electrons between insulators was no better than predicting none. Where our DFT code holds a lanthanide's 4f shell in the core, it uses pslibrary's PAW files with an added f projector. That projector was set by agreement with VASP, so a repeat in VASP isn't wholly independent.", "caveats": ["The learned potential treated Dy as Y. DFT has Dy with its 4f shell in the core, so the edges leave out any 4f levels.", "By our own rule, a cell is partly crystallised if its cations' strongest Bragg peak is over half a perfect crystal's. Glassy ones have 0.15 to 0.4 of it, and some lie between.", "The hybrid's gaps of these glasses can miss those of real films by about 2 eV either way. Silica's is 9.9 eV against a measured 8.9 (Afanas'ev and Stesmans, 2000), and MgO's barriers on GaN are 2.3 eV for holes and 0.1 for electrons, against a measured 1.2 and 2.8 (Supardan and colleagues, 2019)."], "quench_ps": 13.8, "partly_crystallised": true, "density_g_cm3": 8.63, "optical_permittivity_zz": 4.682, "gap_ev": {"r2scan": 3.136, "hse06": 3.844, "dielectric_dependent_pbe0": 4.29, "dielectric_dependent_pbe0_with_vibrations": 4.111}, "cations": {"Dy": {"anions_around": 5.973, "median_bond_angstrom": 2.316}, "Ta": {"anions_around": 4.5, "median_bond_angstrom": 1.952}}, "largest_force_left_ev_angstrom": 0.031, "structure_from_learned_potential": {"lattice_angstrom": [[11.392, 0.0, 0.0], [0.0, 11.392, 0.0], [0.0, 0.0, 11.392]], "sites_fractional": [["Dy", 0.6279, 0.0006, 0.8408], ["O", 0.1196, 0.2816, 0.4726], ["N", 0.166, 0.5149, 0.6037], ["Dy", 0.3125, 0.9224, 0.6633], ["Dy", 0.1688, 0.8892, 0.227], ["Dy", 0.1647, 0.3261, 0.6585], ["Dy", 0.4697, 0.389, 0.2518], ["Dy", 0.9414, 0.4073, 0.9088], ["O", 0.7821, 0.8887, 0.7575], ["N", 0.3774, 0.7317, 0.8294], ["N", 0.6126, 0.4199, 0.9178], ["Dy", 0.5111, 0.1296, 0.593], ["N", 0.9824, 0.5194, 0.3753], ["Ta", 0.3285, 0.8431, 0.944], ["N", 0.7291, 0.8892, 0.0274], ["Dy", 0.2107, 0.6081, 0.7758], ["Dy", 0.0518, 0.6468, 0.0607], ["O", 0.7551, 0.2895, 0.1395], ["Dy", 0.8563, 0.4166, 0.2589], ["Dy", 0.4224, 0.4229, 0.5377], ["N", 0.8145, 0.2322, 0.9184], ["O", 0.5404, 0.5676, 0.5897], ["Ta", 0.1602, 0.1747, 0.1878], ["O", 0.9049, 0.0261, 0.5403], ["Dy", 0.4324, 0.298, 0.8098], ["Dy", 0.9468, 0.7071, 0.3718], ["O", 0.1022, 0.5149, 0.9182], ["O", 0.3181, 0.7947, 0.3113], ["Dy", 0.1438, 0.1081, 0.912], ["Dy", 0.1596, 0.4269, 0.3345], ["Dy", 0.7108, 0.6245, 0.1356], ["O", 0.0063, 0.0148, 0.7925], ["Dy", 0.9055, 0.1765, 0.0993], ["O", 0.5428, 0.2441, 0.1384], ["Dy", 0.7301, 0.9524, 0.5715], ["Dy", 0.9578, 0.172, 0.4155], ["O", 0.2486, 0.9545, 0.8501], ["Dy", 0.8423, 0.8982, 0.1925], ["O", 0.5678, 0.3262, 0.6624], ["N", 0.3406, 0.4648, 0.8384], ["Dy", 0.2351, 0.686, 0.4862], ["O", 0.907, 0.2869, 0.5885], ["O", 0.9586, 0.7313, 0.8995], ["O", 0.8826, 0.5187, 0.0794], ["O", 0.7542, 0.4785, 0.5393], ["Dy", 0.338, 0.6401, 0.1916], ["Dy", 0.0385, 0.8963, 0.5996], ["O", 0.097, 0.8153, 0.4257], ["O", 0.5317, 0.3035, 0.419], ["N", 0.5239, 0.7047, 0.1014], ["Ta", 0.5722, 0.8703, 0.0951], ["O", 0.8364, 0.0732, 0.257], ["Dy", 0.6658, 0.6146, 0.4339], ["O", 0.0076, 0.2759, 0.2471], ["Dy", 0.6567, 0.1508, 0.2806], ["Dy", 0.8953, 0.1605, 0.7342], ["N", 0.2308, 0.7632, 0.0604], ["N", 0.3445, 0.5157, 0.3676], ["O", 0.3836, 0.7808, 0.5472], ["O", 0.0873, 0.2504, 0.0424], ["N", 0.2859, 0.2679, 0.2371], ["O", 0.1704, 0.0293, 0.5863], ["O", 0.7957, 0.2724, 0.3696], ["O", 0.6554, 0.5012, 0.2692], ["O", 0.8645, 0.5017, 0.7616], ["Dy", 0.5242, 0.7463, 0.6746], ["O", 0.9023, 0.7057, 0.5751], ["Dy", 0.9071, 0.9097, 0.9155], ["Dy", 0.4763, 0.8812, 0.3942], ["O", 0.4021, 0.4828, 0.0897], ["Dy", 0.6671, 0.4776, 0.7262], ["N", 0.7679, 0.7316, 0.285], ["Dy", 0.8356, 0.6968, 0.7583], ["O", 0.0515, 0.2673, 0.8061], ["O", 0.1703, 0.5266, 0.1613], ["O", 0.3952, 0.0233, 0.4808], ["Dy", 0.2528, 0.1419, 0.4593], ["O", 0.7084, 0.1229, 0.6839], ["O", 0.1194, 0.0715, 0.3219], ["Dy", 0.2405, 0.4026, 0.0092], ["O", 0.3088, 0.2215, 0.9385], ["N", 0.5171, 0.9554, 0.6939], ["O", 0.1751, 0.7743, 0.6622], ["N", 0.5496, 0.978, 0.2244], ["Ta", 0.6645, 0.2808, 0.9912], ["N", 0.3401, 0.248, 0.6253], ["N", 0.4719, 0.9401, 0.9785], ["Dy", 0.4162, 0.1156, 0.0696], ["O", 0.6265, 0.7959, 0.5047], ["N", 0.2304, 0.0463, 0.104], ["Dy", 0.7152, 0.2848, 0.5332], ["O", 0.0044, 0.787, 0.1947], ["O", 0.6438, 0.0829, 0.4598], ["Dy", 0.4793, 0.5763, 0.9339], ["O", 0.9778, 0.0068, 0.0596], ["O", 0.5568, 0.1697, 0.9166], ["Dy", 0.9512, 0.4891, 0.5671], ["O", 0.6473, 0.6533, 0.8]]}, "structure_after_r2scan": {"lattice_angstrom": [[11.481, -0.125, 0.068], [-0.125, 11.264, 0.143], [0.068, 0.143, 11.333]], "sites_fractional": [["Dy", 0.6277, 0.0043, 0.8389], ["O", 0.1191, 0.279, 0.473], ["N", 0.1621, 0.5139, 0.6064], ["Dy", 0.3116, 0.9204, 0.6628], ["Dy", 0.1693, 0.886, 0.2311], ["Dy", 0.1616, 0.3218, 0.6559], ["Dy", 0.4693, 0.3878, 0.2496], ["Dy", 0.9408, 0.4098, 0.9055], ["O", 0.7812, 0.8934, 0.7601], ["N", 0.3774, 0.7343, 0.8293], ["N", 0.6172, 0.4235, 0.9203], ["Dy", 0.5089, 0.1322, 0.5907], ["N", 0.9867, 0.5235, 0.3753], ["Ta", 0.3303, 0.8444, 0.9438], ["N", 0.7299, 0.8836, 0.0314], ["Dy", 0.214, 0.6059, 0.776], ["Dy", 0.0538, 0.6453, 0.0624], ["O", 0.7559, 0.2899, 0.1399], ["Dy", 0.8577, 0.421, 0.2598], ["Dy", 0.4234, 0.4222, 0.5356], ["N", 0.812, 0.2309, 0.9175], ["O", 0.5417, 0.5668, 0.59], ["Ta", 0.1597, 0.1733, 0.1888], ["O", 0.9037, 0.0257, 0.5417], ["Dy", 0.4281, 0.2966, 0.8079], ["Dy", 0.9457, 0.7094, 0.3749], ["O", 0.1042, 0.5156, 0.9179], ["O", 0.3186, 0.7929, 0.3135], ["Dy", 0.1399, 0.1037, 0.9157], ["Dy", 0.1586, 0.4265, 0.333], ["Dy", 0.7124, 0.6246, 0.1309], ["O", 0.0088, 0.0114, 0.7891], ["Dy", 0.9067, 0.1812, 0.0996], ["O", 0.5432, 0.2428, 0.1381], ["Dy", 0.7274, 0.9544, 0.5726], ["Dy", 0.9576, 0.1726, 0.4157], ["O", 0.2511, 0.9575, 0.8496], ["Dy", 0.8435, 0.8974, 0.1915], ["O", 0.5668, 0.3251, 0.6629], ["N", 0.3453, 0.466, 0.8384], ["Dy", 0.2313, 0.6864, 0.4867], ["O", 0.907, 0.2896, 0.5892], ["O", 0.9552, 0.7302, 0.901], ["O", 0.8854, 0.5176, 0.0776], ["O", 0.7552, 0.4817, 0.5343], ["Dy", 0.3397, 0.6402, 0.1914], ["Dy", 0.0372, 0.8956, 0.6023], ["O", 0.0986, 0.8167, 0.4242], ["O", 0.5297, 0.3046, 0.4207], ["N", 0.5253, 0.7022, 0.1081], ["Ta", 0.5724, 0.8697, 0.0977], ["O", 0.8363, 0.073, 0.2558], ["Dy", 0.66, 0.6126, 0.4275], ["O", 0.0079, 0.2812, 0.2469], ["Dy", 0.6596, 0.1519, 0.2794], ["Dy", 0.8951, 0.1582, 0.7356], ["N", 0.2324, 0.7643, 0.0625], ["N", 0.3446, 0.5124, 0.366], ["O", 0.3823, 0.7762, 0.5498], ["O", 0.0903, 0.2509, 0.0433], ["N", 0.2854, 0.2663, 0.2382], ["O", 0.1724, 0.027, 0.5845], ["O", 0.7974, 0.2711, 0.3702], ["O", 0.654, 0.4978, 0.265], ["O", 0.862, 0.503, 0.7592], ["Dy", 0.5232, 0.7467, 0.6741], ["O", 0.9067, 0.7101, 0.5788], ["Dy", 0.9042, 0.9083, 0.9155], ["Dy", 0.4754, 0.8804, 0.3963], ["O", 0.4, 0.4819, 0.0884], ["Dy", 0.6658, 0.4791, 0.7222], ["N", 0.7711, 0.7244, 0.2835], ["Dy", 0.834, 0.6981, 0.7595], ["O", 0.0484, 0.2665, 0.8078], ["O", 0.1712, 0.524, 0.1589], ["O", 0.3942, 0.0228, 0.4812], ["Dy", 0.2546, 0.1436, 0.4568], ["O", 0.7088, 0.1263, 0.6832], ["O", 0.1146, 0.0709, 0.3249], ["Dy", 0.2404, 0.4018, 0.0094], ["O", 0.307, 0.2198, 0.9395], ["N", 0.5207, 0.9551, 0.6917], ["O", 0.1744, 0.7736, 0.6619], ["N", 0.5529, 0.9765, 0.2261], ["Ta", 0.6637, 0.2808, 0.9916], ["N", 0.3377, 0.2473, 0.6251], ["N", 0.4723, 0.9408, 0.9814], ["Dy", 0.4149, 0.1149, 0.0697], ["O", 0.6258, 0.7971, 0.5014], ["N", 0.2288, 0.0458, 0.1072], ["Dy", 0.7171, 0.2842, 0.5354], ["O", 0.0049, 0.7874, 0.1936], ["O", 0.6437, 0.0863, 0.4614], ["Dy", 0.4823, 0.5762, 0.9339], ["O", 0.9793, 0.0125, 0.0527], ["O", 0.5543, 0.1719, 0.9153], ["Dy", 0.9529, 0.491, 0.5699], ["O", 0.646, 0.6544, 0.7989]]}, "run_times": ["r²SCAN and HSE06 on the channel's crystal in our DFT code (4 atoms): 11 s on 16 vCPUs (Intel Xeon).", "melt, quench and vibrations of the glass with PET-MAD, 6 runs (98 atoms): 1,580 to 2,292 s each on 4 vCPUs (AMD EPYC).", "r²SCAN relaxation of the glass in our DFT code, 6 runs (98 atoms): 202 to 659 s each on 16 vCPUs (AMD EPYC, Intel Xeon).", "levels of the glass in our DFT code, once with HSE06 and twice with dielectric-dependent PBE0, 6 runs (98 atoms): 335 to 746 s each on 16 vCPUs (AMD EPYC, Intel Xeon).", "melt and quench of the insulator on the channel with PET-MAD, 10 runs (283 atoms): 900 to 1,745 s each on 16 vCPUs (AMD EPYC, Intel Xeon).", "r²SCAN relaxation of the stack in our DFT code, 10 runs (373 atoms): 430 to 2,087 s each on 16 vCPUs (AMD EPYC, Intel Xeon)."]}